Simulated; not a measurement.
{"material": "amorphous Zr₅₂Hf₂₅La₂₃ oxide", "nominal_atomic_percent": {"Hf": 8.67, "La": 7.97, "O": 65.34, "Zr": 18.02}, "how_its_cells_were_made": "The learned potential PET-MAD-S 1.6 cooled 6 melts of about 100 atoms (starting temperature 4400 to 4500 K) at 96 to 290 K/ps, with its pressure corrected to DFT's, to 45% of their starting temperature, and then to 300 K in a few ps. VASP, in r²SCAN+rVV10 without spin, then relaxed each glass's atoms and volume at 0 K. Springs kept the hot anions from pairing. So fast a quench leaves more disorder than a real glass has, and the composition may really crystallise or unmix.", "cell": "Number 6 of 6. One cell's values scatter about the glass's.", "atoms_in_the_cell": {"Hf": 9, "La": 8, "O": 66, "Zr": 18}, "structure": {"method": "A learned potential's quench, last relaxed in r²SCAN+rVV10 by our DFT code.", "cubic_cell_side_angstrom": 11.217, "positions_angstrom": {"Hf": [[3.14, 9.48, 4.28], [0.88, 4.9, 6.45], [9.31, 10.73, 2.23], [0.63, 8.61, 2.22], [8.0, 8.51, 4.82], [0.56, 3.18, 9.83], [6.24, 2.84, 5.24], [7.16, 3.73, 2.09], [8.06, 9.34, 7.9]], "La": [[8.63, 1.1, 10.54], [10.76, 3.62, 2.01], [2.97, 2.75, 3.9], [9.51, 6.16, 9.17], [1.66, 0.45, 1.2], [5.49, 0.28, 2.08], [5.68, 6.59, 3.24], [6.22, 7.1, 10.61]], "O": [[1.58, 1.82, 6.23], [1.77, 4.71, 1.77], [6.91, 4.46, 4.06], [8.25, 2.76, 5.61], [1.15, 9.37, 0.33], [10.45, 4.24, 5.5], [7.62, 7.78, 3.0], [5.87, 4.24, 6.62], [2.72, 6.96, 10.24], [1.21, 8.03, 4.09], [11.04, 6.62, 1.79], [0.73, 10.36, 8.95], [4.98, 10.29, 4.12], [4.31, 2.24, 5.7], [0.88, 2.14, 3.21], [0.6, 10.33, 6.06], [9.11, 9.85, 6.13], [10.44, 1.82, 8.85], [3.78, 10.91, 0.16], [6.65, 9.08, 6.17], [9.68, 1.05, 3.64], [2.19, 7.27, 1.54], [7.62, 11.21, 1.26], [8.56, 5.06, 7.1], [1.84, 1.84, 8.86], [0.33, 2.18, 0.27], [3.42, 2.17, 1.61], [4.82, 9.01, 10.05], [8.63, 2.84, 1.17], [4.92, 7.87, 1.28], [7.14, 6.65, 5.44], [10.17, 1.21, 6.38], [7.07, 5.14, 9.35], [7.92, 2.73, 8.75], [4.12, 0.5, 7.9], [9.78, 8.77, 2.09], [5.77, 3.26, 0.72], [8.02, 10.32, 3.84], [2.76, 9.62, 2.24], [10.07, 8.36, 8.03], [3.72, 7.42, 4.08], [10.27, 10.92, 0.42], [0.8, 6.79, 6.8], [10.79, 4.74, 10.85], [9.14, 5.08, 2.97], [8.57, 7.31, 11.08], [6.39, 10.44, 8.24], [8.94, 10.24, 9.45], [2.43, 0.26, 4.09], [3.56, 9.56, 6.22], [7.54, 7.54, 8.42], [10.96, 4.24, 8.14], [6.05, 2.23, 3.25], [4.45, 3.31, 8.9], [2.51, 4.37, 7.55], [11.2, 7.39, 10.24], [9.66, 7.33, 5.12], [2.19, 4.34, 10.46], [4.89, 6.52, 8.25], [4.06, 4.88, 2.73], [7.07, 5.65, 1.42], [6.62, 0.84, 5.76], [1.88, 4.81, 4.7], [6.15, 1.24, 10.28], [0.2, 10.52, 2.96], [4.73, 5.1, 10.69]], "Zr": [[8.93, 6.86, 1.74], [6.16, 3.4, 9.88], [1.12, 6.12, 0.12], [3.31, 2.36, 7.47], [5.24, 10.53, 6.34], [6.58, 5.92, 7.35], [2.3, 6.23, 3.34], [3.39, 8.73, 0.36], [0.54, 0.65, 7.7], [4.95, 11.0, 9.61], [3.65, 4.02, 0.91], [9.34, 3.06, 7.38], [10.76, 9.39, 10.13], [11.02, 8.43, 6.26], [3.49, 5.45, 9.08], [8.55, 0.57, 5.23], [8.72, 5.22, 4.98], [0.51, 0.66, 4.54]]}}, "density": {"method": "The volume that VASP's r²SCAN+rVV10 gave after the learned potential's quench.", "known_error": "It was 4% from the measured density (root mean square) in 45 oxide glasses and dense films.", "g_per_cm3": 6.37}, "thermal_conductivity": {"method": "Calculated by the harmonic theory of Allen and Feldman, in r²SCAN+rVV10 without spin, by our plane-wave PAW DFT code. That relaxed the cell's atoms again at its volume, to 0.003 eV/Å, and found its force constants by perturbation theory, at 500 eV and Γ. They were interpolated to 4×4×4 wavevectors, with the long-ranged forces of the Born charges. A mode's diffusivity sums its couplings to the others by the heat flux, and we gave that sum's delta function a Gaussian's standard deviation of 1 meV, which is four spacings of the lower half of the modes. The modes have Bose–Einstein statistics, and the structure is frozen at every temperature. Anharmonicity, the long free paths of sound waves, any electrons' heat and a film's interfaces are left out.", "known_error": "It usually reads low, and it failed its check on films. For about 55 bulk oxide glasses at room temperature, it gave a median 0.8 of the measured value, and 0.65 to 1.1 for eight in ten. About a quarter of those were measured as diffusivities, which we multiplied by our own heat capacities. For 19 oxide and nitride films the median was 0.8 too, but that range was 0.5 to 1.6, and it predicted the changes between one laboratory's films no better than assuming none. In–Zn and In–Ga–Zn oxides read 0.45 to 0.75, and no oxide of Hf or Zr could be checked. Other temperatures are nearly unchecked, and the cold values can be much lower still, as Si₃N₄'s was at 100 K.", "at_300_k_w_per_m_k": 0.798, "along_x_y_and_z_at_300_k_w_per_m_k": [0.802, 0.782, 0.809], "by_temperature_w_per_m_k": {"100 K": 0.406, "150 K": 0.559, "200 K": 0.668, "250 K": 0.744, "300 K": 0.798, "400 K": 0.863, "500 K": 0.899, "600 K": 0.92}}, "dielectric_response": {"method": "Perturbation theory in r²SCAN+rVV10 by our DFT code, on a shifted 2×2×2 mesh, with the ions' part from the harmonic modes at Γ. One soft mode can dominate that part in a cell.", "known_error": "These weren't themselves checked against measurements. In 356 oxide cells both constants were a median 2% above those of a method in VASP, whose static constant erred by about 25% against measured oxides. That one was 1.6 to 1.8 times too high for five of nine films with much La or Zr, and only 0.4 to 0.6 of the four highest measured constants, those of Nb₂O₅, SrTa₂O₆, LaLuO₃ and a bismuth borate.", "electronic_dielectric_constant": 4.29, "static_dielectric_constant": 22.8, "mean_born_charges_e": {"Hf": 4.81, "La": 4.24, "O": -2.53, "Zr": 4.99}}, "notes_on_the_results": {"remarks": ["1 of the 6 melts showed Bragg peaks at first, and ended amorphous only when cooled again, faster."]}, "run_times": ["r²SCAN+rVV10 relaxation, perturbation theory with a field and Allen–Feldman sums in our DFT code (101 atoms): 697 s on 16 vCPUs (AMD EPYC)."]}